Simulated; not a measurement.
{"formula": "CrIr2", "space_group": "Pnma", "property": "magnetic ordering temperature, exchange couplings and magnons", "method": {"name": "r²SCAN linear response, with a classical Monte Carlo", "program": "The DFT code and UppASD 6.0.2"}, "notes": ["The spins are turned slightly, with all the electrons free to relax, and the energy is mapped on E = −Σ J e·e over pairs of unit vectors, so a positive J favours parallel spins.", "The Curie–Weiss temperature is much rougher than an ordering temperature, and can have the wrong sign where couplings compete.", "A coupling's neighbours are the number of such pairs that an atom of its first site has, on average.", "An element's sites are numbered as they come in the structure.", "The values leave out spin–orbit coupling.", "The remaining notes are on the crystal's structure and ground state.", "r²SCAN puts the magnetic metals Cr, Fe and Co too low in energy beside many of their compounds, so one that has been made can seem unstable, most of all where that element is among its competing phases.", "r²SCAN can give a metal moments that are too large, or that the real one lacks, and can choose the wrong order."], "caution": "Some of these results are doubtful; see the notes after them.", "structure": {"cell": {"a": 4.707, "b": 4.269, "c": 8.119}, "sites": [["Cr", "4c", 0.1676, 0.25, 0.1642], ["Ir", "4c", 0.1606, 0.25, 0.8324], ["Ir", "4c", 0.1642, 0.25, 0.4978]], "relaxed_in": "r²SCAN", "starting_structure": "a calculated one from the Alexandria database"}, "values": {"neel_temperature_K": 413, "mean_field_temperature_K": 696, "curie_weiss_temperature_K": -1060, "model_keeps_the_order": true, "magnon_bandwidth_meV": 304, "fastest_magnon_speed_km_per_s": 150, "mean_spins_with_what_they_induce_μB": {"Cr": 1.21}, "chief_couplings": [{"pair": "Cr–Cr", "distance_Å": 2.73, "neighbours": 2, "spins": "opposed", "J_meV": -62.3}, {"pair": "Cr–Cr", "distance_Å": 3.76, "neighbours": 2, "spins": "opposed", "J_meV": -3.4}, {"pair": "Cr–Cr", "distance_Å": 4.63, "neighbours": 2, "spins": "opposed", "J_meV": -27.6}, {"pair": "Cr–Cr", "distance_Å": 4.65, "neighbours": 4, "spins": "parallel", "J_meV": -8.1}, {"pair": "Cr–Cr", "distance_Å": 4.71, "neighbours": 2, "spins": "parallel", "J_meV": -10.1}, {"pair": "Cr–Cr", "distance_Å": 5.07, "neighbours": 4, "spins": "opposed", "J_meV": -8.8}, {"pair": "Cr–Cr", "distance_Å": 7.12, "neighbours": 2, "spins": "opposed", "J_meV": 7.2}, {"pair": "Cr–Cr", "distance_Å": 7.12, "neighbours": 2, "spins": "opposed", "J_meV": 0.2}]}, "ground_state": {"method": "r²SCAN", "program": "dft", "energy_above_hull_meV_per_atom": 71, "magnetic_order": "antiferromagnetic"}, "notes_on_the_results": {"notes": ["The state that began with all its spins parallel has moments of quite other sizes, and lies 108 meV per spin above this order in r²SCAN, which is far less than in the model. So its spins don't follow the model, and none of these values can be relied on.", "In this calculation it is a metal. The moment on Ir1 (0.13 μB) counts as induced, and not as a spin. Induced moments are by Hirshfeld's partitioning.", "All of one atom's couplings add up to: Cr +180 meV. In such a sum each counts as positive where it favours this order. The model fades them out between 12 and 24 Å, and each sum is of the faded ones, though the chief couplings are given whole. In the model, parallel spins lie 227 meV per spin above this order, with the structure held.", "In the model this order is stable against every small turn, so no spiral, canting or other order lies lower.", "In one direction its order has next to no stiffness, since its layers or chains are hardly coupled or since couplings cancel, and a lone layer or chain of such spins never quite orders. So the Monte Carlo's figure is only an estimate: the temperature at which the order spreads across the finite sample that was simulated, or across one of its layers. Whether and where the real crystal orders would depend on its anisotropy and on quantum fluctuations, which are left out. Couplings that oppose this order cancel 37% of those that favour it. The Monte Carlo's figure is sensitive to errors in that share.", "The magnons are from linear spin-wave theory without anisotropy. The long waves' speed in the slowest direction couldn't be settled. The higher magnons would be broadened by the electrons' spin flips.", "The response is on a k-mesh of 576 points, with a smearing of 0.1 eV.", "A metal's distant couplings converge slowly. In our test on 142 metals of up to 16 atoms, by the force theorem, a k-mesh 1.5 times as fine, with the couplings faded out by 36 Å, changed the mean-field temperature by a median 1%. It changed those stiffnesses and magnon speeds that we would give as values by a median 3%, and one in ten by over 14%, and it reversed the order's stability against small turns in 9 of the metals."]}, "run_times": {"this_property": ["r²SCAN single point (12 atoms, 100 k-points, spin-polarised, light settings): 35 s on 4 vCPUs (Intel Xeon).", "r²SCAN single point with exchange couplings (12 atoms, 576 k-points, spin-polarised): 15 min on 16 vCPUs (Intel Xeon).", "UppASD, classical Heisenberg Monte Carlo temperature scan with the model's ground state and spin waves (4 spins and 2,848 couplings per cell, supercells of some thousands of spins): 11 min on 4 vCPUs (AMD EPYC).", "Together these used 4.8 vCPU-hours."]}}